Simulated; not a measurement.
{"formula": "C14H13NO4S", "space_group": "P2_1", "property": "band gap", "method": {"name": "HSE06, without phonons or spin–orbit coupling, but for the values that name the coupling", "program": "dft", "known_error": "In our tests on crystals of molecules or rare-gas atoms, HSE06's gap was 2 to 4.6 eV narrower than our G₀W₀'s and 3.8 narrower than one measured band gap, though 0.3 above one edge of absorption."}, "notes": ["HSE06's band edges were sought on its k-mesh, at points where the ground state's bands lie at or near their edges, and where its own levels pointed to a narrower gap. So a place that symmetry doesn't fix is usually taken from those bands, and is only rough.", "Coordinates of k are in the reciprocal axes of the conventional cell."], "structure": {"cell": {"a": 8.082, "b": 5.144, "c": 15.122, "beta": 100.46}, "sites": [["C", "2a", 0.0809, 0, 0.2679], ["C", "2a", 0.1406, 0.2547, 0.9785], ["C", "2a", 0.1647, 0.3382, 0.4499], ["C", "2a", 0.1644, 0.3372, 0.5417], ["C", "2a", 0.1739, 0.0429, 0.9274], ["C", "2a", 0.2411, 0.1425, 0.3105], ["C", "2a", 0.2282, 0.2868, 0.0659], ["C", "2a", 0.2496, 0.1444, 0.4117], ["C", "2a", 0.2482, 0.1419, 0.5959], ["C", "2a", 0.2922, 0.8583, 0.9643], ["C", "2a", 0.3342, 0.9497, 0.4658], ["C", "2a", 0.3329, 0.9489, 0.5577], ["C", "2a", 0.3506, 0.1046, 0.1006], ["C", "2a", 0.3824, 0.888, 0.0509], ["H", "2a", 0.0471, 0.3971, 0.9501], ["H", "2a", 0.0985, 0.4896, 0.4077], ["H", "2a", 0.0993, 0.4912, 0.5704], ["H", "2a", 0.1076, 0.0232, 0.8587], ["H", "2a", 0.1593, 0.5605, 0.7564], ["H", "2a", 0.2055, 0.4542, 0.1056], ["H", "2a", 0.2322, 0.343, 0.2863], ["H", "2a", 0.2486, 0.1399, 0.6676], ["H", "2a", 0.315, 0.6904, 0.9252], ["H", "2a", 0.403, 0.7993, 0.4376], ["H", "2a", 0.3849, 0.8227, 0.2799], ["H", "2a", 0.3983, 0.7953, 0.599], ["H", "2a", 0.4777, 0.7485, 0.0795], ["O", "2a", 0.0521, 0.6518, 0.7353], ["O", "2a", 0.0789, 0.7751, 0.2435], ["O", "2a", 0.3716, 0.5076, 0.7914], ["O", "2a", 0.4817, 0.4296, 0.2249], ["N", "2a", 0.3881, 0.0203, 0.2851], ["S", "2a", 0.4755, 0.1543, 0.2076]], "relaxed_in": "r²SCAN+rVV10", "starting_structure": "a measured one from the Crystallography Open Database"}, "values": {"band_gap_eV": 4.34, "gap_type": "indirect, but nearly direct", "valence_top_at": "zone-boundary point k = (0, 0.5, 0)", "conduction_bottom_at": "near k = (0, 0.38, 0.3)", "least_direct_gap_eV": 4.37, "least_direct_gap_at": "near k = (0, 0.44, 0.5)", "band_gap_with_spin_orbit_eV": 4.34}, "ground_state": {"method": "r²SCAN+rVV10", "program": "dft", "energy_above_hull_meV_per_atom": 218, "band_gap_eV": 3.64, "magnetic_order": "none"}, "notes_on_the_results": {"notes": ["At their nearest, the two edges' k-points lie 0.19 Å⁻¹ apart.", "Spin–orbit coupling doesn't change the gap in r²SCAN on this structure, and so is taken not to change HSE06's.", "The remaining notes are on the crystal's structure and ground state.", "Its volume ends 7% smaller than in the measured structure from which it began. The calculation leaves out thermal and zero-point expansion."]}, "run_times": {"this_property": ["HSE06 single point with band energies (66 atoms, 8 k-points, bands at 6 k-points): 85 s on 16 vCPUs (Intel Xeon).", "r²SCAN single point, 2 runs (66 atoms): 11 s (18 k-points) and 30 s (72 k-points) on 16 vCPUs (Intel Xeon).", "r²SCAN single point with band energies, 3 runs (66 atoms, 18 k-points): from 39 s (bands at 23 k-points) to 64 s (bands at 58 k-points) on 16 vCPUs (Intel Xeon), summing to 2.7 min.", "r²SCAN+SOC single point with band energies (66 atoms, 18 k-points, with a search for the band edges over many further k-points): 4.6 min on 16 vCPUs (Intel Xeon).", "Together these used 2.5 vCPU-hours.", "Of these, the runs added for a study of the band edges with spin–orbit coupling (methods run: r²SCAN, r²SCAN+SOC) used 2.1 vCPU-hours.", "A calculation may also rest on runs that weren't added for it."]}}